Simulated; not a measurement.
{"material": "amorphous P₀.₇Y₀.₃O₂.₂ on GaN", "family": "amorphous insulators on GaN and silicon carbide", "design": {"channel": "GaN", "host": "P", "guest": "Y", "share": 0.3, "nitrogen": 0}, "what": "one periodic stack of amorphous P₀.₇Y₀.₃O₂.₂ and GaN(0001), with two interfaces", "formula": "Ga120Y11H18N120O88P25", "method": "Quenched from the melt with the learned potential PET-MAD, and partly relaxed in r²SCAN with the channel's inner planes held. The barriers use this stack's line-up, HSE06 edges for the channel, and dielectric-dependent PBE0 edges for the vibrating glass. The channel is two mirrored halves, whose backs are capped with hydrogen and face each other across a gap.", "check_against_measurements": {"summary": "Barriers for holes were compared with 18 photoemission values from three groups, mostly of simple oxides on GaN. A change of insulator within one group's values was 0.63 eV off, against 1.03 eV for predicting no change, but among the metal oxides alone it was hardly better than predicting no change. Barriers for electrons failed the same check (1.6 eV off, no better than no change), and oxynitrides, the interface's own dipole and the other properties are unchecked.", "properties": {"barrier for holes": {"bar": "missed, with an error in a change of 0.63 eV, where 0.5 was allowed and predicting no change gives 1.03", "least_change_taken_as_resolved": "0.65 eV"}}, "failed": {"barrier for electrons": "an error in a change of 1.63 eV, against a bar of 0.50 and 1.60 for predicting no change"}}, "known_limit": "Against 12 measured cases on GaN and SiC, ten of this method's conduction edges were within about 0.8 eV, as often high as low. MgO's was about 3 eV too low, and that of an oxide of Al and Ti 1.5 eV too high. So a change in the barrier for electrons between insulators was no better than predicting none.", "caveats": ["By our own rule, a cell is partly crystallised if its cations' strongest Bragg peak is over half a perfect crystal's. Glassy ones have 0.15 to 0.4 of it, and some lie between.", "The hybrid's gaps of these glasses can miss those of real films by about 2 eV either way. Silica's is 9.9 eV against a measured 8.9 (Afanas'ev and Stesmans, 2000), and MgO's barriers on GaN are 2.3 eV for holes and 0.1 for electrons, against a measured 1.2 and 2.8 (Supardan and colleagues, 2019)."], "quench_ps": 13.8, "partly_crystallised": false, "strongest_bragg_peak_of_the_cations": 0.233, "barriers_ev": {"electrons": 3.669, "holes": 2.286}, "r2scan_gap_at_one_k_point_ev": 1.99, "largest_force_left_ev_angstrom": 0.502, "structure_from_learned_potential": {"lattice_angstrom": [[9.567, 5.524, 0.0], [-9.567, 5.524, 0.0], [0.0, 0.0, 48.19]], "sites_fractional": [["Ga", 0.0076, 0.5059, 0.5821], ["Ga", 0.1709, 0.831, 0.5828], ["Ga", 0.0041, 0.0025, 0.5802], ["Ga", 0.1686, 0.3319, 0.5817], ["Ga", 0.3356, 0.669, 0.5791], ["Ga", 0.3354, 0.1682, 0.5805], ["Ga", 0.5013, 0.503, 0.58], ["Ga", 0.6686, 0.8335, 0.5815], ["Ga", 0.5042, 0.0011, 0.5823], ["Ga", 0.6693, 0.3443, 0.5846], ["Ga", 0.8351, 0.6696, 0.5804], ["Ga", 0.8317, 0.1656, 0.5832], ["N", 0.1688, 0.6686, 0.5665], ["N", 0.3366, 0.0003, 0.5697], ["N", 0.1697, 0.1682, 0.5668], ["N", 0.3327, 0.4986, 0.5683], ["N", 0.5038, 0.8359, 0.5677], ["N", 0.502, 0.3346, 0.5686], ["N", 0.6685, 0.6704, 0.5671], ["N", 0.8363, 0.0017, 0.5686], ["N", 0.6685, 0.1754, 0.5702], ["N", 0.8382, 0.5021, 0.5692], ["N", 0.0051, 0.8347, 0.5692], ["N", 1.0, 0.3324, 0.5704], ["Ga", 0.1663, 0.6669, 0.5274], ["Ga", 0.3337, 0.9993, 0.5288], ["Ga", 0.1672, 0.1671, 0.5274], ["Ga", 0.333, 0.4993, 0.5279], ["Ga", 0.5009, 0.834, 0.5279], ["Ga", 0.5009, 0.3333, 0.5283], ["Ga", 0.667, 0.6678, 0.5276], ["Ga", 0.8335, 0.0003, 0.5283], ["Ga", 0.667, 0.1686, 0.5293], ["Ga", 0.8337, 0.4995, 0.5287], ["Ga", 0.0012, 0.8333, 0.5285], ["Ga", 0.9997, 0.333, 0.5291], ["N", 0.0, 0.5, 0.5151], ["N", 0.1667, 0.8333, 0.5151], ["N", 0.0, 0.0, 0.5151], ["N", 0.1667, 0.3333, 0.5151], ["N", 0.3333, 0.6667, 0.5151], ["N", 0.3333, 0.1667, 0.5151], ["N", 0.5, 0.5, 0.5151], ["N", 0.6667, 0.8333, 0.5151], ["N", 0.5, 0.0, 0.5151], ["N", 0.6667, 0.3333, 0.5151], ["N", 0.8333, 0.6667, 0.5151], ["N", 0.8333, 0.1667, 0.5151], ["Ga", 0.0, 0.5, 0.4744], ["Ga", 0.1667, 0.8333, 0.4744], ["Ga", 0.0, 0.0, 0.4744], ["Ga", 0.1667, 0.3333, 0.4744], ["Ga", 0.3333, 0.6667, 0.4744], ["Ga", 0.3333, 0.1667, 0.4744], ["Ga", 0.5, 0.5, 0.4744], ["Ga", 0.6667, 0.8333, 0.4744], ["Ga", 0.5, 0.0, 0.4744], ["Ga", 0.6667, 0.3333, 0.4744], ["Ga", 0.8333, 0.6667, 0.4744], ["Ga", 0.8333, 0.1667, 0.4744], ["N", 0.1667, 0.6667, 0.4612], ["N", 0.3333, 1.0, 0.4612], ["N", 0.1667, 0.1667, 0.4612], ["N", 0.3333, 0.5, 0.4612], ["N", 0.5, 0.8333, 0.4612], ["N", 0.5, 0.3333, 0.4612], ["N", 0.6667, 0.6667, 0.4612], ["N", 0.8333, 1.0, 0.4612], ["N", 0.6667, 0.1667, 0.4612], ["N", 0.8333, 0.5, 0.4612], ["N", 0.0, 0.8333, 0.4612], ["N", 1.0, 0.3333, 0.4612], ["Ga", 0.1667, 0.6667, 0.4205], ["Ga", 0.3333, 1.0, 0.4205], ["Ga", 0.1667, 0.1667, 0.4205], ["Ga", 0.3333, 0.5, 0.4205], ["Ga", 0.5, 0.8333, 0.4205], ["Ga", 0.5, 0.3333, 0.4205], ["Ga", 0.6667, 0.6667, 0.4205], ["Ga", 0.8333, 1.0, 0.4205], ["Ga", 0.6667, 0.1667, 0.4205], ["Ga", 0.8333, 0.5, 0.4205], ["Ga", 0.0, 0.8333, 0.4205], ["Ga", 1.0, 0.3333, 0.4205], ["N", 0.0, 0.5, 0.4073], ["N", 0.1667, 0.8333, 0.4073], ["N", 0.0, 0.0, 0.4073], ["N", 0.1667, 0.3333, 0.4073], ["N", 0.3333, 0.6667, 0.4073], ["N", 0.3333, 0.1667, 0.4073], ["N", 0.5, 0.5, 0.4073], ["N", 0.6667, 0.8333, 0.4073], ["N", 0.5, 0.0, 0.4073], ["N", 0.6667, 0.3333, 0.4073], ["N", 0.8333, 0.6667, 0.4073], ["N", 0.8333, 0.1667, 0.4073], ["Ga", 0.0, 0.5, 0.3667], ["Ga", 0.1667, 0.8333, 0.3667], ["Ga", 0.0, 0.0, 0.3667], ["Ga", 0.1667, 0.3333, 0.3667], ["Ga", 0.3333, 0.6667, 0.3667], ["Ga", 0.3333, 0.1667, 0.3667], ["Ga", 0.5, 0.5, 0.3667], ["Ga", 0.6667, 0.8333, 0.3667], ["Ga", 0.5, 0.0, 0.3667], ["Ga", 0.6667, 0.3333, 0.3667], ["Ga", 0.8333, 0.6667, 0.3667], ["Ga", 0.8333, 0.1667, 0.3667], ["N", 0.1667, 0.6667, 0.3534], ["N", 0.3333, 1.0, 0.3534], ["N", 0.1667, 0.1667, 0.3534], ["N", 0.3333, 0.5, 0.3534], ["N", 0.5, 0.8333, 0.3534], ["N", 0.5, 0.3333, 0.3534], ["N", 0.6667, 0.6667, 0.3534], ["N", 0.8333, 1.0, 0.3534], ["N", 0.6667, 0.1667, 0.3534], ["N", 0.8333, 0.5, 0.3534], ["N", 0.0, 0.8333, 0.3534], ["N", 1.0, 0.3333, 0.3534], ["H", 0.3333, 1.0, 0.3322], ["H", 0.1667, 0.1667, 0.3322], ["H", 0.3333, 0.5, 0.3322], ["H", 0.5, 0.8333, 0.3322], ["H", 0.6667, 0.6667, 0.3322], ["H", 0.6667, 0.1667, 0.3322], ["H", 0.8333, 0.5, 0.3322], ["H", 0.0, 0.8333, 0.3322], ["H", 1.0, 0.3333, 0.3322], ["Ga", 0.9995, 0.5033, 0.0004], ["Ga", 0.1646, 0.8349, 0.0017], ["Ga", 0.9991, 0.0008, 0.9991], ["Ga", 0.1554, 0.3246, 0.9972], ["Ga", 0.3238, 0.6584, 0.9979], ["Ga", 0.3302, 0.1668, 0.0045], ["Ga", 0.4971, 0.4959, 0.9998], ["Ga", 0.6726, 0.8334, 0.9973], ["Ga", 0.4948, 0.9995, 0.0017], ["Ga", 0.6628, 0.3292, 0.0046], ["Ga", 0.8259, 0.6583, 0.9995], ["Ga", 0.8326, 0.1741, 0.9947], ["N", 0.1676, 0.6697, 0.0139], ["N", 0.3304, 0.9981, 0.0162], ["N", 0.1607, 0.1635, 0.0143], ["N", 0.3275, 0.4932, 0.0114], ["N", 0.4983, 0.8281, 0.0097], ["N", 0.4965, 0.3335, 0.0157], ["N", 0.6628, 0.6657, 0.013], ["N", 0.8318, 0.0052, 0.0111], ["N", 0.6642, 0.1617, 0.0139], ["N", 0.8323, 0.4982, 0.0146], ["N", 0.9925, 0.8277, 0.0128], ["N", 0.9945, 0.3351, 0.0128], ["Ga", 0.1672, 0.667, 0.0539], ["Ga", 0.3331, 0.9995, 0.0553], ["Ga", 0.1647, 0.1664, 0.054], ["Ga", 0.3319, 0.4981, 0.0526], ["Ga", 0.4999, 0.8316, 0.0525], ["Ga", 0.4995, 0.334, 0.0551], ["Ga", 0.6663, 0.6668, 0.0533], ["Ga", 0.8331, 0.0018, 0.0522], ["Ga", 0.6677, 0.1656, 0.0539], ["Ga", 0.8346, 0.5008, 0.0544], ["Ga", 0.9987, 0.8327, 0.0534], ["Ga", 0.9986, 0.3328, 0.0528], ["N", 0.0, 0.5, 0.0672], ["N", 0.1667, 0.8333, 0.0672], ["N", 0.0, 0.0, 0.0672], ["N", 0.1667, 0.3333, 0.0672], ["N", 0.3333, 0.6667, 0.0672], ["N", 0.3333, 0.1667, 0.0672], ["N", 0.5, 0.5, 0.0672], ["N", 0.6667, 0.8333, 0.0672], ["N", 0.5, 0.0, 0.0672], ["N", 0.6667, 0.3333, 0.0672], ["N", 0.8333, 0.6667, 0.0672], ["N", 0.8333, 0.1667, 0.0672], ["Ga", 0.0, 0.5, 0.1078], ["Ga", 0.1667, 0.8333, 0.1078], ["Ga", 0.0, 0.0, 0.1078], ["Ga", 0.1667, 0.3333, 0.1078], ["Ga", 0.3333, 0.6667, 0.1078], ["Ga", 0.3333, 0.1667, 0.1078], ["Ga", 0.5, 0.5, 0.1078], ["Ga", 0.6667, 0.8333, 0.1078], ["Ga", 0.5, 0.0, 0.1078], ["Ga", 0.6667, 0.3333, 0.1078], ["Ga", 0.8333, 0.6667, 0.1078], ["Ga", 0.8333, 0.1667, 0.1078], ["N", 0.1667, 0.6667, 0.1211], ["N", 0.3333, 1.0, 0.1211], ["N", 0.1667, 0.1667, 0.1211], ["N", 0.3333, 0.5, 0.1211], ["N", 0.5, 0.8333, 0.1211], ["N", 0.5, 0.3333, 0.1211], ["N", 0.6667, 0.6667, 0.1211], ["N", 0.8333, 1.0, 0.1211], ["N", 0.6667, 0.1667, 0.1211], ["N", 0.8333, 0.5, 0.1211], ["N", 0.0, 0.8333, 0.1211], ["N", 1.0, 0.3333, 0.1211], ["Ga", 0.1667, 0.6667, 0.1617], ["Ga", 0.3333, 1.0, 0.1617], ["Ga", 0.1667, 0.1667, 0.1617], ["Ga", 0.3333, 0.5, 0.1617], ["Ga", 0.5, 0.8333, 0.1617], ["Ga", 0.5, 0.3333, 0.1617], ["Ga", 0.6667, 0.6667, 0.1617], ["Ga", 0.8333, 1.0, 0.1617], ["Ga", 0.6667, 0.1667, 0.1617], ["Ga", 0.8333, 0.5, 0.1617], ["Ga", 0.0, 0.8333, 0.1617], ["Ga", 1.0, 0.3333, 0.1617], ["N", 0.0, 0.5, 0.175], ["N", 0.1667, 0.8333, 0.175], ["N", 0.0, 0.0, 0.175], ["N", 0.1667, 0.3333, 0.175], ["N", 0.3333, 0.6667, 0.175], ["N", 0.3333, 0.1667, 0.175], ["N", 0.5, 0.5, 0.175], ["N", 0.6667, 0.8333, 0.175], ["N", 0.5, 0.0, 0.175], ["N", 0.6667, 0.3333, 0.175], ["N", 0.8333, 0.6667, 0.175], ["N", 0.8333, 0.1667, 0.175], ["Ga", 0.0, 0.5, 0.2156], ["Ga", 0.1667, 0.8333, 0.2156], ["Ga", 0.0, 0.0, 0.2156], ["Ga", 0.1667, 0.3333, 0.2156], ["Ga", 0.3333, 0.6667, 0.2156], ["Ga", 0.3333, 0.1667, 0.2156], ["Ga", 0.5, 0.5, 0.2156], ["Ga", 0.6667, 0.8333, 0.2156], ["Ga", 0.5, 0.0, 0.2156], ["Ga", 0.6667, 0.3333, 0.2156], ["Ga", 0.8333, 0.6667, 0.2156], ["Ga", 0.8333, 0.1667, 0.2156], ["N", 0.1667, 0.6667, 0.2289], ["N", 0.3333, 1.0, 0.2289], ["N", 0.1667, 0.1667, 0.2289], ["N", 0.3333, 0.5, 0.2289], ["N", 0.5, 0.8333, 0.2289], ["N", 0.5, 0.3333, 0.2289], ["N", 0.6667, 0.6667, 0.2289], ["N", 0.8333, 1.0, 0.2289], ["N", 0.6667, 0.1667, 0.2289], ["N", 0.8333, 0.5, 0.2289], ["N", 0.0, 0.8333, 0.2289], ["N", 1.0, 0.3333, 0.2289], ["H", 0.3333, 1.0, 0.25], ["H", 0.1667, 0.1667, 0.25], ["H", 0.3333, 0.5, 0.25], ["H", 0.5, 0.8333, 0.25], ["H", 0.6667, 0.6667, 0.25], ["H", 0.6667, 0.1667, 0.25], ["H", 0.8333, 0.5, 0.25], ["H", 0.0, 0.8333, 0.25], ["H", 1.0, 0.3333, 0.25], ["P", 0.3207, 0.0205, 0.9545], ["P", 0.0243, 0.318, 0.833], ["O", 0.2091, 0.9678, 0.7456], ["O", 0.0473, 0.2729, 0.6759], ["O", 0.0919, 0.4716, 0.9217], ["O", 0.2123, 0.6626, 0.6606], ["O", 0.9555, 0.6715, 0.8896], ["O", 0.1161, 0.7666, 0.7901], ["O", 0.4609, 0.0262, 0.9647], ["O", 0.7732, 0.2243, 0.8952], ["P", 0.7939, 0.8046, 0.8437], ["Y", 0.4805, 0.6551, 0.8414], ["O", 0.9254, 0.8457, 0.8278], ["O", 0.646, 0.4256, 0.9225], ["O", 0.3053, 0.5644, 0.8122], ["O", 0.3154, 0.7213, 0.7176], ["O", 0.9489, 0.1852, 0.7415], ["O", 0.7818, 0.5949, 0.9631], ["O", 0.6708, 0.8613, 0.6195], ["Y", 0.1287, 0.626, 0.8821], ["O", 0.0538, 0.5371, 0.619], ["P", 0.6607, 0.1848, 0.8726], ["O", 0.0615, 0.381, 0.8018], ["O", 0.073, 0.9339, 0.8909], ["O", 0.3596, 0.0801, 0.8363], ["O", 0.1723, 0.2916, 0.6193], ["Y", 0.1582, 0.5, 0.6929], ["O", 0.1941, 0.3683, 0.7255], ["O", 0.1688, 0.7314, 0.841], ["Y", 0.851, 0.6979, 0.7901], ["P", 0.8537, 0.8975, 0.9425], ["O", 0.1727, 0.1503, 0.6606], ["O", 0.3173, 0.6631, 0.6164], ["O", 0.0308, 0.4278, 0.8524], ["O", 0.2717, 0.6087, 0.961], ["O", 0.7907, 0.1879, 0.9583], ["P", 0.191, 0.6664, 0.6302], ["O", 0.5455, 0.9604, 0.9154], ["O", 0.5306, 0.5253, 0.6172], ["O", 0.5921, 0.0167, 0.8652], ["Y", 0.9708, 0.2357, 0.9271], ["O", 0.171, 0.1754, 0.7564], ["O", 0.5335, 0.9925, 0.6197], ["O", 0.7954, 0.1259, 0.6206], ["O", 0.5427, 0.9568, 0.7223], ["Y", 0.6743, 0.0574, 0.8173], ["O", 0.3168, 0.147, 0.9668], ["O", 0.0868, 0.1193, 0.709], ["P", 0.6069, 0.8212, 0.7771], ["O", 0.8117, 0.536, 0.7048], ["O", 0.8955, 0.181, 0.8288], ["O", 0.1885, 0.7998, 0.6199], ["P", 0.1751, 0.1592, 0.6284], ["O", 0.9299, 0.58, 0.8177], ["O", 0.1118, 0.2687, 0.8919], ["O", 0.6794, 0.655, 0.8349], ["O", 0.0225, 0.5569, 0.9634], ["Y", 0.1503, 0.7397, 0.7438], ["P", 0.6334, 0.3122, 0.7784], ["P", 0.6482, 0.4665, 0.952], ["O", 0.717, 0.8226, 0.9595], ["O", 0.6568, 0.9708, 0.6623], ["P", 0.0864, 0.6654, 0.8147], ["O", 0.8592, 0.004, 0.9227], ["O", 0.0453, 0.0267, 0.6177], ["O", 0.7229, 0.2436, 0.7867], ["P", 0.8846, 0.4435, 0.7023], ["O", 0.6656, 0.5771, 0.6601], ["O", 0.669, 0.403, 0.6216], ["Y", 0.7115, 0.7986, 0.6736], ["O", 0.5013, 0.2566, 0.7996], ["O", 0.9536, 0.4604, 0.6745], ["O", 0.1469, 0.2883, 0.8403], ["O", 0.3405, 0.8757, 0.881], ["O", 0.729, 0.8966, 0.8419], ["O", 0.8158, 0.7625, 0.7077], ["P", 0.666, 0.5381, 0.6304], ["P", 0.1458, 0.5918, 0.9433], ["O", 0.533, 0.8074, 0.8047], ["Y", 0.2984, 0.0629, 0.8794], ["P", 0.0409, 0.1355, 0.679], ["P", 0.1758, 0.5429, 0.7974], ["O", 0.0473, 0.7601, 0.7035], ["O", 0.696, 0.9805, 0.7726], ["P", 0.9397, 0.7972, 0.8945], ["O", 0.6998, 0.2435, 0.8442], ["O", 0.1972, 0.8826, 0.9643], ["P", 0.3915, 0.0972, 0.8061], ["O", 0.5403, 0.1906, 0.8868], ["O", 0.0015, 0.9367, 0.7745], ["O", 0.639, 0.3333, 0.9671], ["O", 0.0094, 0.5052, 0.7235], ["O", 0.521, 0.4789, 0.9621], ["O", 0.1891, 0.7173, 0.9247], ["O", 0.3103, 0.1653, 0.6188], ["P", 0.2262, 0.3317, 0.8704], ["O", 0.4902, 0.7562, 0.7534], ["O", 0.3112, 0.4913, 0.8698], ["Y", 0.6197, 0.1834, 0.9317], ["P", 0.1498, 0.0253, 0.7663], ["O", 0.3167, 0.2657, 0.8705], ["P", 0.0949, 0.2211, 0.7344], ["Y", 0.7119, 0.1482, 0.7425], ["O", 0.4873, 0.7667, 0.8791], ["P", 0.4745, 0.7993, 0.7222], ["O", 0.8, 0.6649, 0.6174], ["O", 0.2527, 0.0793, 0.7923], ["O", 0.687, 0.7454, 0.7759], ["O", 0.7037, 0.4674, 0.7809], ["O", 0.9154, 0.0028, 0.6706], ["O", 0.5398, 0.7424, 0.7022], ["P", 0.6636, 0.9922, 0.6318], ["O", 0.3451, 0.0499, 0.9241], ["O", 0.8197, 0.7928, 0.8761], ["O", 0.918, 0.6847, 0.7468], ["O", 0.083, 0.2605, 0.9639], ["P", 0.9015, 0.6965, 0.7153], ["O", 0.8697, 0.7846, 0.9242], ["O", 0.5797, 0.2501, 0.7499], ["O", 0.7772, 0.2951, 0.7088], ["P", 0.4852, 0.8969, 0.8877], ["O", 0.9801, 0.9546, 0.962], ["O", 0.4509, 0.0106, 0.7954], ["O", 0.1869, 0.5778, 0.7672]]}, "structure_after_r2scan": {"lattice_angstrom": [[9.567, 5.524, 0.0], [-9.567, 5.524, 0.0], [0.0, 0.0, 48.19]], "sites_fractional": [["Ga", 0.0066, 0.504, 0.5822], ["Ga", 0.1698, 0.8298, 0.5829], ["Ga", 0.0034, 0.0019, 0.5802], ["Ga", 0.1683, 0.3314, 0.5818], ["Ga", 0.3356, 0.6687, 0.5797], ["Ga", 0.3349, 0.1673, 0.5809], ["Ga", 0.5013, 0.5026, 0.5804], ["Ga", 0.6682, 0.8327, 0.5816], ["Ga", 0.5037, 0.0006, 0.5824], ["Ga", 0.6691, 0.3438, 0.5848], ["Ga", 0.835, 0.6693, 0.5808], ["Ga", 0.831, 0.1645, 0.5834], ["N", 0.1686, 0.6676, 0.5668], ["N", 0.3358, 0.9994, 0.57], ["N", 0.1697, 0.1679, 0.567], ["N", 0.3328, 0.4987, 0.5687], ["N", 0.5035, 0.8352, 0.568], ["N", 0.5014, 0.334, 0.5689], ["N", 0.6684, 0.6698, 0.5673], ["N", 0.8355, 0.001, 0.5688], ["N", 0.6683, 0.1749, 0.5704], ["N", 0.8379, 0.5019, 0.5695], ["N", 0.0048, 0.8343, 0.5695], ["N", 0.9996, 0.3312, 0.5705], ["Ga", 0.1665, 0.6668, 0.5275], ["Ga", 0.3336, 0.9993, 0.5288], ["Ga", 0.1672, 0.1672, 0.5275], ["Ga", 0.333, 0.4995, 0.5281], ["Ga", 0.5007, 0.8338, 0.528], ["Ga", 0.5008, 0.3332, 0.5284], ["Ga", 0.667, 0.6678, 0.5276], ["Ga", 0.8333, 0.0002, 0.5284], ["Ga", 0.667, 0.1687, 0.5293], ["Ga", 0.8337, 0.4996, 0.5288], ["Ga", 0.001, 0.8332, 0.5285], ["Ga", 0.9996, 0.3328, 0.5291], ["N", 0.0, 0.5, 0.5151], ["N", 0.1667, 0.8333, 0.5151], ["N", 0.0, 0.0, 0.5151], ["N", 0.1667, 0.3333, 0.5151], ["N", 0.3333, 0.6667, 0.5151], ["N", 0.3333, 0.1667, 0.5151], ["N", 0.5, 0.5, 0.5151], ["N", 0.6667, 0.8333, 0.5151], ["N", 0.5, 0.0, 0.5151], ["N", 0.6667, 0.3333, 0.5151], ["N", 0.8333, 0.6667, 0.5151], ["N", 0.8333, 0.1667, 0.5151], ["Ga", 0.0, 0.5, 0.4744], ["Ga", 0.1667, 0.8333, 0.4744], ["Ga", 0.0, 0.0, 0.4744], ["Ga", 0.1667, 0.3333, 0.4744], ["Ga", 0.3333, 0.6667, 0.4744], ["Ga", 0.3333, 0.1667, 0.4744], ["Ga", 0.5, 0.5, 0.4744], ["Ga", 0.6667, 0.8333, 0.4744], ["Ga", 0.5, 0.0, 0.4744], ["Ga", 0.6667, 0.3333, 0.4744], ["Ga", 0.8333, 0.6667, 0.4744], ["Ga", 0.8333, 0.1667, 0.4744], ["N", 0.1667, 0.6667, 0.4612], ["N", 0.3333, 1.0, 0.4612], ["N", 0.1667, 0.1667, 0.4612], ["N", 0.3333, 0.5, 0.4612], ["N", 0.5, 0.8333, 0.4612], ["N", 0.5, 0.3333, 0.4612], ["N", 0.6667, 0.6667, 0.4612], ["N", 0.8333, 1.0, 0.4612], ["N", 0.6667, 0.1667, 0.4612], ["N", 0.8333, 0.5, 0.4612], ["N", 0.0, 0.8333, 0.4612], ["N", 1.0, 0.3333, 0.4612], ["Ga", 0.1667, 0.6667, 0.4205], ["Ga", 0.3333, 1.0, 0.4205], ["Ga", 0.1667, 0.1667, 0.4205], ["Ga", 0.3333, 0.5, 0.4205], ["Ga", 0.5, 0.8333, 0.4205], ["Ga", 0.5, 0.3333, 0.4205], ["Ga", 0.6667, 0.6667, 0.4205], ["Ga", 0.8333, 1.0, 0.4205], ["Ga", 0.6667, 0.1667, 0.4205], ["Ga", 0.8333, 0.5, 0.4205], ["Ga", 0.0, 0.8333, 0.4205], ["Ga", 1.0, 0.3333, 0.4205], ["N", 0.0, 0.5, 0.4073], ["N", 0.1667, 0.8333, 0.4073], ["N", 0.0, 0.0, 0.4073], ["N", 0.1667, 0.3333, 0.4073], ["N", 0.3333, 0.6667, 0.4073], ["N", 0.3333, 0.1667, 0.4073], ["N", 0.5, 0.5, 0.4073], ["N", 0.6667, 0.8333, 0.4073], ["N", 0.5, 0.0, 0.4073], ["N", 0.6667, 0.3333, 0.4073], ["N", 0.8333, 0.6667, 0.4073], ["N", 0.8333, 0.1667, 0.4073], ["Ga", 0.0, 0.5, 0.3667], ["Ga", 0.1667, 0.8333, 0.3667], ["Ga", 0.0, 0.0, 0.3667], ["Ga", 0.1667, 0.3333, 0.3667], ["Ga", 0.3333, 0.6667, 0.3667], ["Ga", 0.3333, 0.1667, 0.3667], ["Ga", 0.5, 0.5, 0.3667], ["Ga", 0.6667, 0.8333, 0.3667], ["Ga", 0.5, 0.0, 0.3667], ["Ga", 0.6667, 0.3333, 0.3667], ["Ga", 0.8333, 0.6667, 0.3667], ["Ga", 0.8333, 0.1667, 0.3667], ["N", 0.1667, 0.6667, 0.3534], ["N", 0.3333, 1.0, 0.3534], ["N", 0.1667, 0.1667, 0.3534], ["N", 0.3333, 0.5, 0.3534], ["N", 0.5, 0.8333, 0.3534], ["N", 0.5, 0.3333, 0.3534], ["N", 0.6667, 0.6667, 0.3534], ["N", 0.8333, 1.0, 0.3534], ["N", 0.6667, 0.1667, 0.3534], ["N", 0.8333, 0.5, 0.3534], ["N", 0.0, 0.8333, 0.3534], ["N", 1.0, 0.3333, 0.3534], ["H", 0.3333, 1.0, 0.3322], ["H", 0.1667, 0.1667, 0.3322], ["H", 0.3333, 0.5, 0.3322], ["H", 0.5, 0.8333, 0.3322], ["H", 0.6667, 0.6667, 0.3322], ["H", 0.6667, 0.1667, 0.3322], ["H", 0.8333, 0.5, 0.3322], ["H", 0.0, 0.8333, 0.3322], ["H", 1.0, 0.3333, 0.3322], ["Ga", 0.0016, 0.5054, 0.0005], ["Ga", 0.166, 0.837, 0.0018], ["Ga", 0.0005, 0.0027, 0.9999], ["Ga", 0.1577, 0.3273, 0.9982], ["Ga", 0.3267, 0.6598, 0.9987], ["Ga", 0.3307, 0.169, 0.0055], ["Ga", 0.4988, 0.4976, 1.0], ["Ga", 0.675, 0.8346, 0.9974], ["Ga", 0.4955, 0.0011, 0.0021], ["Ga", 0.6643, 0.3312, 0.0049], ["Ga", 0.8274, 0.6599, 0.9999], ["Ga", 0.8321, 0.1752, 0.9954], ["N", 0.1695, 0.6717, 0.0137], ["N", 0.3312, 0.9995, 0.0163], ["N", 0.1611, 0.1655, 0.0148], ["N", 0.3299, 0.4951, 0.0119], ["N", 0.5006, 0.8304, 0.0096], ["N", 0.4984, 0.3354, 0.0158], ["N", 0.6645, 0.6673, 0.0131], ["N", 0.8327, 0.0062, 0.0113], ["N", 0.6647, 0.1635, 0.014], ["N", 0.8345, 0.4999, 0.0145], ["N", 0.9941, 0.8296, 0.0127], ["N", 0.9954, 0.3366, 0.0129], ["Ga", 0.1672, 0.6672, 0.0539], ["Ga", 0.3331, 0.9995, 0.0555], ["Ga", 0.1646, 0.1668, 0.0544], ["Ga", 0.3324, 0.4983, 0.0529], ["Ga", 0.5004, 0.832, 0.0526], ["Ga", 0.4999, 0.3344, 0.0553], ["Ga", 0.6664, 0.667, 0.0535], ["Ga", 0.833, 0.0019, 0.0525], ["Ga", 0.6678, 0.1659, 0.0541], ["Ga", 0.8349, 0.501, 0.0545], ["Ga", 0.9988, 0.8327, 0.0535], ["Ga", 0.9985, 0.3331, 0.053], ["N", 0.0, 0.5, 0.0672], ["N", 0.1667, 0.8333, 0.0672], ["N", 0.0, 0.0, 0.0672], ["N", 0.1667, 0.3333, 0.0672], ["N", 0.3333, 0.6667, 0.0672], ["N", 0.3333, 0.1667, 0.0672], ["N", 0.5, 0.5, 0.0672], ["N", 0.6667, 0.8333, 0.0672], ["N", 0.5, 0.0, 0.0672], ["N", 0.6667, 0.3333, 0.0672], ["N", 0.8333, 0.6667, 0.0672], ["N", 0.8333, 0.1667, 0.0672], ["Ga", 0.0, 0.5, 0.1078], ["Ga", 0.1667, 0.8333, 0.1078], ["Ga", 0.0, 0.0, 0.1078], ["Ga", 0.1667, 0.3333, 0.1078], ["Ga", 0.3333, 0.6667, 0.1078], ["Ga", 0.3333, 0.1667, 0.1078], ["Ga", 0.5, 0.5, 0.1078], ["Ga", 0.6667, 0.8333, 0.1078], ["Ga", 0.5, 0.0, 0.1078], ["Ga", 0.6667, 0.3333, 0.1078], ["Ga", 0.8333, 0.6667, 0.1078], ["Ga", 0.8333, 0.1667, 0.1078], ["N", 0.1667, 0.6667, 0.1211], ["N", 0.3333, 1.0, 0.1211], ["N", 0.1667, 0.1667, 0.1211], ["N", 0.3333, 0.5, 0.1211], ["N", 0.5, 0.8333, 0.1211], ["N", 0.5, 0.3333, 0.1211], ["N", 0.6667, 0.6667, 0.1211], ["N", 0.8333, 1.0, 0.1211], ["N", 0.6667, 0.1667, 0.1211], ["N", 0.8333, 0.5, 0.1211], ["N", 0.0, 0.8333, 0.1211], ["N", 1.0, 0.3333, 0.1211], ["Ga", 0.1667, 0.6667, 0.1617], ["Ga", 0.3333, 1.0, 0.1617], ["Ga", 0.1667, 0.1667, 0.1617], ["Ga", 0.3333, 0.5, 0.1617], ["Ga", 0.5, 0.8333, 0.1617], ["Ga", 0.5, 0.3333, 0.1617], ["Ga", 0.6667, 0.6667, 0.1617], ["Ga", 0.8333, 1.0, 0.1617], ["Ga", 0.6667, 0.1667, 0.1617], ["Ga", 0.8333, 0.5, 0.1617], ["Ga", 0.0, 0.8333, 0.1617], ["Ga", 1.0, 0.3333, 0.1617], ["N", 0.0, 0.5, 0.175], ["N", 0.1667, 0.8333, 0.175], ["N", 0.0, 0.0, 0.175], ["N", 0.1667, 0.3333, 0.175], ["N", 0.3333, 0.6667, 0.175], ["N", 0.3333, 0.1667, 0.175], ["N", 0.5, 0.5, 0.175], ["N", 0.6667, 0.8333, 0.175], ["N", 0.5, 0.0, 0.175], ["N", 0.6667, 0.3333, 0.175], ["N", 0.8333, 0.6667, 0.175], ["N", 0.8333, 0.1667, 0.175], ["Ga", 0.0, 0.5, 0.2156], ["Ga", 0.1667, 0.8333, 0.2156], ["Ga", 0.0, 0.0, 0.2156], ["Ga", 0.1667, 0.3333, 0.2156], ["Ga", 0.3333, 0.6667, 0.2156], ["Ga", 0.3333, 0.1667, 0.2156], ["Ga", 0.5, 0.5, 0.2156], ["Ga", 0.6667, 0.8333, 0.2156], ["Ga", 0.5, 0.0, 0.2156], ["Ga", 0.6667, 0.3333, 0.2156], ["Ga", 0.8333, 0.6667, 0.2156], ["Ga", 0.8333, 0.1667, 0.2156], ["N", 0.1667, 0.6667, 0.2289], ["N", 0.3333, 1.0, 0.2289], ["N", 0.1667, 0.1667, 0.2289], ["N", 0.3333, 0.5, 0.2289], ["N", 0.5, 0.8333, 0.2289], ["N", 0.5, 0.3333, 0.2289], ["N", 0.6667, 0.6667, 0.2289], ["N", 0.8333, 1.0, 0.2289], ["N", 0.6667, 0.1667, 0.2289], ["N", 0.8333, 0.5, 0.2289], ["N", 0.0, 0.8333, 0.2289], ["N", 1.0, 0.3333, 0.2289], ["H", 0.3333, 1.0, 0.25], ["H", 0.1667, 0.1667, 0.25], ["H", 0.3333, 0.5, 0.25], ["H", 0.5, 0.8333, 0.25], ["H", 0.6667, 0.6667, 0.25], ["H", 0.6667, 0.1667, 0.25], ["H", 0.8333, 0.5, 0.25], ["H", 0.0, 0.8333, 0.25], ["H", 1.0, 0.3333, 0.25], ["P", 0.3209, 0.0272, 0.9551], ["P", 0.0091, 0.3023, 0.8373], ["O", 0.2002, 0.9738, 0.7446], ["O", 0.0372, 0.2675, 0.6759], ["O", 0.1009, 0.4737, 0.9211], ["O", 0.2037, 0.6579, 0.6611], ["O", 0.9817, 0.6913, 0.8882], ["O", 0.1621, 0.7982, 0.7901], ["O", 0.4617, 0.0341, 0.9651], ["O", 0.7642, 0.2172, 0.8953], ["P", 0.7723, 0.7866, 0.8467], ["Y", 0.4707, 0.6558, 0.8436], ["O", 0.897, 0.8335, 0.8282], ["O", 0.6527, 0.4315, 0.9226], ["O", 0.3124, 0.5189, 0.8087], ["O", 0.3012, 0.7084, 0.7183], ["O", 0.925, 0.1656, 0.742], ["O", 0.7879, 0.5993, 0.9632], ["O", 0.6678, 0.8577, 0.6202], ["Y", 0.1515, 0.6266, 0.8839], ["O", 0.0532, 0.5318, 0.6194], ["P", 0.6542, 0.1855, 0.873], ["O", 0.0469, 0.3777, 0.8048], ["O", 0.072, 0.9508, 0.8886], ["O", 0.3304, 0.0896, 0.8371], ["O", 0.1727, 0.2925, 0.6198], ["Y", 0.14, 0.4911, 0.6918], ["O", 0.1666, 0.3644, 0.7281], ["O", 0.2023, 0.6996, 0.8356], ["Y", 0.8341, 0.6987, 0.7897], ["P", 0.863, 0.9042, 0.9425], ["O", 0.1672, 0.1481, 0.6611], ["O", 0.3177, 0.6666, 0.6173], ["O", 0.0073, 0.4089, 0.8558], ["O", 0.2783, 0.6068, 0.9616], ["O", 0.7927, 0.1884, 0.9585], ["P", 0.1874, 0.6642, 0.6303], ["O", 0.5254, 0.9585, 0.9148], ["O", 0.5306, 0.5256, 0.6178], ["O", 0.575, 0.0152, 0.8651], ["Y", 0.9746, 0.2372, 0.9292], ["O", 0.1519, 0.1729, 0.7574], ["O", 0.532, 0.9911, 0.6199], ["O", 0.7943, 0.1227, 0.621], ["O", 0.5242, 0.9446, 0.724], ["Y", 0.6624, 0.0515, 0.8188], ["O", 0.3142, 0.1509, 0.9678], ["O", 0.0786, 0.119, 0.7094], ["P", 0.5824, 0.8073, 0.7785], ["O", 0.8009, 0.5392, 0.7077], ["O", 0.888, 0.1636, 0.8306], ["O", 0.1808, 0.7951, 0.6204], ["P", 0.1723, 0.1582, 0.6286], ["O", 0.9541, 0.6157, 0.8176], ["O", 0.1277, 0.2641, 0.8948], ["O", 0.6576, 0.6353, 0.8395], ["O", 0.0291, 0.5547, 0.963], ["Y", 0.1465, 0.7518, 0.7407], ["P", 0.6357, 0.311, 0.7813], ["P", 0.6538, 0.4718, 0.9522], ["O", 0.7274, 0.8246, 0.9595], ["O", 0.6529, 0.9686, 0.6625], ["P", 0.107, 0.7052, 0.8145], ["O", 0.8618, 0.0055, 0.9221], ["O", 0.041, 0.0273, 0.6181], ["O", 0.7228, 0.238, 0.7883], ["P", 0.8749, 0.4476, 0.7053], ["O", 0.6658, 0.5769, 0.6606], ["O", 0.6686, 0.4028, 0.6222], ["Y", 0.7028, 0.7948, 0.6727], ["O", 0.5132, 0.2685, 0.8045], ["O", 0.9347, 0.4555, 0.6769], ["O", 0.1385, 0.2835, 0.8429], ["O", 0.321, 0.8979, 0.8803], ["O", 0.6959, 0.87, 0.8458], ["O", 0.8022, 0.7654, 0.7094], ["P", 0.6662, 0.5381, 0.6307], ["P", 0.1548, 0.591, 0.9437], ["O", 0.5029, 0.7912, 0.8056], ["Y", 0.2987, 0.0967, 0.8818], ["P", 0.0343, 0.1314, 0.6787], ["P", 0.1868, 0.495, 0.7942], ["O", 0.0337, 0.7642, 0.7033], ["O", 0.6737, 0.9659, 0.7744], ["P", 0.9516, 0.807, 0.8944], ["O", 0.6983, 0.2415, 0.8444], ["O", 0.1986, 0.8867, 0.9641], ["P", 0.3913, 0.1118, 0.8088], ["O", 0.5382, 0.2004, 0.8865], ["O", 0.0122, 0.937, 0.7797], ["O", 0.6437, 0.3376, 0.9672], ["O", 0.0063, 0.5164, 0.7248], ["O", 0.5268, 0.484, 0.9622], ["O", 0.2036, 0.7191, 0.9253], ["O", 0.3066, 0.1619, 0.6195], ["P", 0.2293, 0.3448, 0.8722], ["O", 0.473, 0.7409, 0.7539], ["O", 0.2814, 0.5021, 0.8703], ["Y", 0.6204, 0.1873, 0.9325], ["P", 0.1506, 0.0321, 0.7672], ["O", 0.3462, 0.3138, 0.8694], ["P", 0.0734, 0.2124, 0.7347], ["Y", 0.6939, 0.1377, 0.7437], ["O", 0.4348, 0.7609, 0.8785], ["P", 0.4609, 0.788, 0.7225], ["O", 0.8003, 0.6649, 0.618], ["O", 0.274, 0.1056, 0.7889], ["O", 0.6627, 0.7311, 0.7789], ["O", 0.7169, 0.4673, 0.7832], ["O", 0.9098, 0.9968, 0.671], ["O", 0.5288, 0.7354, 0.7025], ["P", 0.6615, 0.99, 0.6318], ["O", 0.3447, 0.0611, 0.9248], ["O", 0.8165, 0.785, 0.8779], ["O", 0.9168, 0.698, 0.7478], ["O", 0.0946, 0.2747, 0.9639], ["P", 0.8898, 0.7012, 0.7162], ["O", 0.8914, 0.7955, 0.9248], ["O", 0.5675, 0.2438, 0.7541], ["O", 0.7708, 0.302, 0.714], ["P", 0.4591, 0.9042, 0.8873], ["O", 0.9889, 0.9715, 0.9621], ["O", 0.4499, 0.0193, 0.8013], ["O", 0.1738, 0.5758, 0.7717]]}, "definitions": "The barrier for holes is the channel's valence edge less the insulator's, and that for electrons is the insulator's conduction edge less the channel's. By our own rule, the glass's valence edge passes over one filled level for every 20 anions, which in oxides usually puts it 0.2 to 0.7 eV under the highest, and with nitrogen can put it further. Its conduction edge passes over up to as many empty levels that are spread over fewer than ten atoms.", "run_times": ["r²SCAN and HSE06 on the channel's crystal (4 atoms): 11 s on 16 vCPUs (Intel Xeon).", "melt, quench and vibrations of the glass with PET-MAD, 6 runs (109 atoms): 1,951 to 2,861 s each on 4 vCPUs (AMD EPYC).", "r²SCAN relaxation of the glass in the DFT code, 6 runs (109 atoms): 300 to 1,127 s each on 16 vCPUs (AMD EPYC, Intel Xeon).", "levels of the glass in the DFT code, once with HSE06 and twice with dielectric-dependent PBE0, 6 runs (109 atoms): 216 to 643 s each on 16 vCPUs (AMD EPYC, Intel Xeon).", "melt and quench of the insulator on the channel with PET-MAD, 10 runs (292 atoms): 1,308 to 1,960 s each on 16 vCPUs (AMD EPYC).", "r²SCAN relaxation of the stack in the DFT code, 10 runs (382 atoms): 491 to 900 s each on 16 vCPUs (AMD EPYC, Intel Xeon)."]}